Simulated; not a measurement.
{"property": "adsorption energy", "adsorbate": "W(NtBu)2(NMe2)2", "adsorbate_name": "bis(tert-butylimido)bis(dimethylamido)tungsten", "adsorbate_formula": "C12H30N4W", "surface": "bare monoclinic HfO₂(-111)", "series": ["Adsorption of compounds of W on bare monoclinic HfO₂(-111), changing the ligands", "Adsorption of W(NtBu)2(NMe2)2 on bare oxides, changing the oxide", "Adsorption of W(NtBu)2(NMe2)2 on monoclinic HfO₂(-111), changing how the surface is ended"], "definition": "The energy of the slab with one adsorbate, less those of the relaxed clean slab and the free adsorbate, so that a negative one means binding. It has no zero-point, thermal or spin–orbit term.", "method": "Plane-wave PAW DFT, with a dipole correction and Gaussian smearing of 0.01 eV, extrapolated to none. r²SCAN+rVV10 relaxed the slabs at a cutoff of 570 eV with the Γ point. rev-vdW-DF2, RPBE-D3, HSE06-D3 and ωB97M-V are self-consistent single points on those structures, at 510 eV (570 for ωB97M-V). D3 is the dftd3 library's, with zero damping for RPBE and Becke–Johnson damping for HSE06. The free adsorbate is in a box, at Γ, relaxed from a conformer that the learned potential OrbMol chose. The DFT code's cutoffs are the middle of a smooth edge, and its single points have its search for lower electronic states. The slab's runs have no spin, and that with the adsorbate was tested for a magnetic state.", "slab": "The slab was cut from the bulk crystal, with 3 trilayers, of which the lowest is held. Its back is bare and relaxed. Its pattern was then repeated in a wider cell. Its cell has 96 O and 48 Hf, and one adsorbate on one side, which is 0.57 per nm².", "search": "The learned potential PET-MAD with D3 and another learned potential proposed poses from 240 starts and 48 further moves. DFT took a few steps in 10 trials, and went on to relax 3. The search was for the whole molecule, and didn't look for its reactions, whose products may lie much lower. Starts were put in contact, so a barrier may lie between the gas and a structure here.", "known_errors": "Against 25 measured energies of small molecules on bare MgO, TiO₂ and ZnO, r²SCAN+rVV10 passed our check. It missed them by 0.12 eV on average (20% of their mean), always binding too strongly, and changes between like cases by 0.08 eV (23%). The other methods' errors in the energies were 9% in rev-vdW-DF2, 17% in RPBE-D3, 24% in HSE06-D3 and 19% in ωB97M-V. None of those adsorbates had W, so this case counts as unchecked. In 76 adsorptions of molecules on silicon and, less often, its oxide and nitride, mostly weak ones, the mean differences from our values corrected to CCSD(T) were 8% (0.05 eV) for r²SCAN+rVV10, 10% for rev-vdW-DF2, 12% for ωB97M-V, 15% for RPBE-D3 and 17% for HSE06-D3. In 70 random cases, two searches that were at least as thorough as this one differed by over 0.05 eV in five (by up to 1.2 eV, or about 50%), and in a sixth only one of them found a minimum with the molecule whole. So a lower structure is missed in a few per cent or more. In 25 cases, 1.3 to 2 times the area moved the energy by 0.02 eV on average (1%), and 0.19 at most. In 27 cases on nine crystalline faces, a slab half as thick again moved it by 0.01 eV on average (1%) and 0.08 at most, but on rutile TiO₂(110) the thickness moved it by up to 0.3 eV (12%).", "adsorption_energy_eV": {"r²SCAN+rVV10": -3.07, "rev-vdW-DF2": -2.38, "RPBE-D3": -2.31, "HSE06-D3": -3.15, "ωB97M-V": -3.26}, "agreement": "The 5 functionals agree on the sign. They span 0.95 eV, or 31% of r²SCAN+rVV10's value.", "log10_of_the_desorption_rate_per_s": {"about": "Only an estimate, which takes the binding energy for the barrier. Its prefactor of 1e16 per second is assumed, and could be off by two or three powers of ten. Each 0.1 eV of error in the energy is about another, and r²SCAN+rVV10 mostly binds too strongly, so the true rate is probably higher, and may lie outside the range. A reaction may come first.", "150 °C": {"r²SCAN+rVV10": -21, "range_over_the_functionals": [-23, -12]}, "300 °C": {"r²SCAN+rVV10": -11, "range_over_the_functionals": [-13, -4]}}, "in_r²SCAN+rVV10": {"geometry": {"about": "A bond here is a distance within 0.4 Å of the sum of two covalent radii, or 0.3 Å with H.", "binding": "Its W is bonded to 1 O of the surface; 3 of its N are each bonded to 1 Hf of the surface.", "bonds_to_the_surface": {"adsorbate W (which had bonds to 4 N) to surface O (which had bonds to 3 Hf)": {"ang": [2.1], "bond_index_ICOBI": [0.41]}, "adsorbate N (which had bonds to 2 C and 1 W) to surface Hf (which had bonds to 6 O)": {"ang": [2.43, 2.44], "bond_index_ICOBI": [0.35, 0.37]}, "adsorbate N (which had bonds to 1 C and 1 W) to surface Hf (which had bonds to 6 O)": {"ang": [2.47], "bond_index_ICOBI": [0.33]}}, "height_of_its_lowest_N_over_the_outermost_O_ang": 1.13, "its_most_changed_bonds_free_and_adsorbed_ang": {"W–N": [[1.965, 2.14], [1.965, 2.089], [1.766, 1.814], [1.766, 1.764]], "C–N": [[1.437, 1.484], [1.45, 1.479], [1.45, 1.476], [1.451, 1.474]], "C–H": [[1.099, 1.088], [1.088, 1.096], [1.098, 1.091], [1.099, 1.094]]}, "largest_move_in_the_slab_but_for_H_ang": {"O": 0.21}, "shortest_distance_to_its_periodic_images_ang": 5.53}, "parts_of_the_energy_eV": {"straining_the_slab": 0.73, "straining_the_adsorbate": 1.82, "between_its_periodic_images_without_the_slab": 0.0, "joining_the_two_in_those_shapes": -5.62}, "rVV10's_term_within_the_whole_eV": -1.28, "bader_charges_e": {"net_on_the_adsorbate's_atoms": 0.05, "at_its_closest_bonds_before_and_after": {"adsorbate W (which had bonds to 4 N)": [2.5, 2.52], "surface O (which had bonds to 3 Hf)": [-1.39, -1.37], "adsorbate N (which had bonds to 2 C and 1 W)": [-1.22, -1.23], "adsorbate N (which had bonds to 1 C and 1 W)": [-1.24, -1.19]}}, "dipole_of_the_free_adsorbate_debye": 0.48, "shift_of_the_vacuum_level_on_adsorption_eV": -1.13, "other_relaxed_structures": [{"binding": "3 of its N are each bonded to 1 Hf of the surface; its W is bonded to 2 O of the surface.", "closest_bonds": ["adsorbate N (which had bonds to 2 C and 1 W) to surface Hf (which had bonds to 6 O), 2.25 Å", "adsorbate N (which had bonds to 2 C and 1 W) to surface Hf (which had bonds to 6 O), 2.33 Å"], "energy_from_the_same_zero_eV": -3.01}, {"binding": "Its W is bonded to 1 O of the surface; 3 of its N are each bonded to 1 Hf of the surface; 1 of its H is bonded to 1 Hf of the surface; 1 of its C is bonded to 1 Hf of the surface.", "closest_bonds": ["adsorbate W (which had bonds to 4 N) to surface O (which had bonds to 3 Hf), 2.09 Å", "adsorbate N (which had bonds to 2 C and 1 W) to surface Hf (which had bonds to 6 O), 2.38 Å"], "energy_from_the_same_zero_eV": -3.0}], "structure": {"about": "In Å, from the slab's nearest atom, with z along the outward normal.", "cell_ang": [[14.53, 0.0, 0.0], [-5.945, 12.018, 0.0], [0.0, 0.0, 33.0]], "adsorbate": ["W -0.10 0.15 2.09", "C -1.36 1.29 5.75", "C -1.14 -0.09 5.11", "C -2.49 -0.83 5.08", "C -0.15 -0.88 5.97", "N -0.59 0.06 3.78", "H -2.07 1.89 5.18", "H -0.43 1.84 5.84", "H -1.77 1.15 6.76", "H -2.38 -1.86 4.76", "H -2.93 -0.83 6.08", "H -3.19 -0.33 4.40", "H 0.78 -0.33 6.09", "H 0.07 -1.85 5.52", "H -0.58 -1.06 6.96", "C 2.93 0.11 3.86", "C 2.50 1.38 3.11", "C 1.88 2.40 4.06", "C 3.75 1.99 2.49", "N 1.51 0.99 2.07", "H 2.07 -0.37 4.32", "H 3.39 -0.59 3.15", "H 3.66 0.36 4.63", "H 1.63 3.32 3.52", "H 0.97 2.00 4.50", "H 2.58 2.65 4.85", "H 4.23 1.29 1.81", "H 4.45 2.25 3.28", "H 3.50 2.91 1.95", "C 1.23 -2.52 2.15", "N -0.08 -1.96 1.77", "C -1.10 -2.70 2.53", "H 1.27 -3.58 1.86", "H 2.04 -1.98 1.67", "H 1.36 -2.48 3.24", "H -1.13 -3.74 2.19", "H -2.09 -2.27 2.39", "H -0.85 -2.70 3.60", "C -2.77 1.38 2.15", "N -1.45 1.65 1.54", "C -1.02 2.98 2.03", "H -2.70 1.49 3.23", "H -3.14 0.39 1.88", "H -3.50 2.11 1.78", "H -0.96 2.98 3.13", "H -1.73 3.75 1.72", "H -0.04 3.25 1.64"], "nearest_atoms_of_the_slab": ["O 0.00 0.00 0.00", "O -4.43 -0.45 0.41", "O 3.04 -0.51 0.40", "Hf -0.54 -2.08 -0.62", "Hf -1.45 1.40 -0.88", "O -3.41 1.90 -0.67", "Hf 2.06 1.07 -0.34", "O -2.41 -2.79 -0.04", "O 3.92 1.87 -0.61", "O 1.98 3.32 -0.01", "O 1.50 -2.57 -0.77", "O -1.53 3.53 -0.85", "O -0.13 5.54 0.41", "O -5.35 3.29 0.00", "O -0.37 -4.18 -0.49", "Hf 0.40 4.29 -1.03", "Hf 3.76 4.01 -0.75", "Hf 3.38 -1.74 -1.08", "Hf -5.32 1.07 -0.51", "Hf 1.55 -4.66 -1.04", "Hf -3.55 4.02 -0.79", "Hf -2.35 -4.96 -0.48", "O -2.99 6.08 -0.13", "O -1.47 -6.47 0.44", "Hf 5.85 1.35 -1.04", "O 4.93 -2.76 -0.05", "O 0.41 2.05 -1.62", "O 5.78 3.44 -0.67"]}}, "orbital_levels_from_the_vacuum_eV": {"about": "A thin slab's edges differ from a thick crystal's, and may be those of either face. An empty level within 1.2 eV of the vacuum is left out.", "r²SCAN+rVV10": {"clean_slab_over_the_whole_zone": {"highest_filled": -6.84, "lowest_empty": -2.35}, "free_adsorbate": {"highest_filled": -4.67}, "with_the_adsorbate_on_the_mesh": {"highest_filled": -5.52, "lowest_empty": -1.91, "shares_of_those_on_the_adsorbate": [0.75, 0.8]}}, "HSE06": {"clean_slab_over_the_whole_zone": {"highest_filled": -7.52, "lowest_empty": -1.91}, "free_adsorbate": {"highest_filled": -5.24}, "with_the_adsorbate_on_the_mesh": {"highest_filled": -6.11, "lowest_empty": -1.56, "shares_of_those_on_the_adsorbate": [0.78, 0.81]}}}, "runs_below": "They are those on the slab with its adsorbate, and any that ran out of memory. The references' had like inputs, and are left out with their warnings. The first steps were stopped after six on purpose, which the DFT code can call a failure.", "run_times": ["relaxations with a learned potential, and not DFT (191 atoms): 72 s on one shared H100.", "search for poses with the learned potential PET-MAD-S 1.6.0 and D3 (191 atoms): 4,630 s on 16 vCPUs (AMD EPYC).", "r²SCAN+rVV10 first steps from several poses in the DFT code, 3 runs (191 atoms): 672 to 1,391 s each on 8 vCPUs (AMD EPYC).", "r²SCAN+rVV10 relaxation, 3 runs (191 atoms): 147 to 852 s each on 8 vCPUs (AMD EPYC).", "r²SCAN+rVV10 single point, 3 runs (191 atoms): 642 to 743 s each on 16 vCPUs (AMD EPYC).", "run in the DFT code that needed more memory: 299 s on 8 vCPUs (AMD EPYC).", "rev-vdW-DF2 and RPBE single points (191 atoms): 176 s on 8 vCPUs (AMD EPYC).", "HSE06 single point (191 atoms): 26 s on one H200.", "ωB97M-V single point (191 atoms): 61 s on one H200."]}